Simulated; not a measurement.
{"formula": "Ta2MoB6", "space_group": "P6/mmm", "property": "Bader charges", "method": {"name": "r²SCAN, with Bader's analysis of the density", "program": "our DFT code", "known_error": "In our tests on over 100 crystals, our DFT code's and VASP's mean charges of an element differed by 0.01 e in the median, and by about 0.3 e at most, in perchlorates, where our DFT code's match a calculation with all the electrons."}, "notes": ["A Bader charge is not an oxidation state: in a salt it's usually smaller, and in an alloy it also counts how the atoms share the space.", "Our own script averages the atoms' charges, and gives any maximum of the density on a bond between two like atoms of a non-metal or metalloid to those atoms.", "Electrons between the atoms, as in an electride, count as an atom's unless the density has a maximum there.", "The values leave out spin–orbit coupling."], "caution": "The crystal's structure or ground state is in some doubt; see the notes after the results.", "values": {"mean_charges_e": {"Ta": 1.57, "Mo": 0.93, "B": -0.68}, "mean_basin_volumes_Å3": {"Ta": 11.3, "Mo": 12.0, "B": 7.8}}, "structure": {"cell": {"a": 5.296, "c": 3.339}, "sites": [["Ta", "2c", "1/3", "2/3", 0], ["Mo", "1a", 0, 0, 0], ["B", "6k", 0.3324, 0, 0.5]], "relaxed_in": "r²SCAN", "starting_structure": "a calculated one from the Alexandria database"}, "ground_state": {"method": "r²SCAN", "program": "our DFT code", "energy_above_hull_meV_per_atom": 107, "magnetic_order": "antiferromagnetic", "kind_of_order_is_decided_in_this_method": false}, "notes_on_the_results": {"notes": ["The remaining notes are on the crystal's structure and ground state.", "The magnetic order is undecided, since the lowest states are too close to rank with confidence. DFT often gives a metal weak moments that the real one lacks, so this one's may not be real."]}, "run_times": {"this_property": ["Our DFT code, r²SCAN single point with Bader charges (18 atoms, 750 k-points, spin-polarised): 39 s on 16 vCPUs (AMD EPYC)."]}}